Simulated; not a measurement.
{"material": "GaN with B on 6.25% of the cation sites, stress-free", "wanted": "its permittivity, stiffness and piezoelectric constants", "series": ["GaN with n B on cation sites, in a cell of 48 formula units, stress-free: the number n changes"], "method": "Plane-wave PAW DFT in our DFT code, at 0 K, in a neutral periodic cell of 48 formula units, Ga45B3N48, with a smooth cutoff centred at 570 eV (510 in HSE06). Structures were searched with the learned potential PET-MAD, and relaxed on the forces of r²SCAN+rVV10. The cations are in one fixed quasi-random arrangement. The cell's a and c are relaxed, and it keeps its hexagonal shape. Values in r²SCAN, PBEsol, LDA and HSE06 are each relaxed again in that functional, on its own lattice. Gaps are between the last filled and the first empty level on four k-points that include Γ, after a search for lower electronic states. Optical permittivities and Born charges are by perturbation theory, on k-points that our DFT code refines. The ions' harmonic response, the stiffness and the Berry phases are by finite differences on a shifted 2×2×2 k-mesh, and in HSE06 on those four points.", "definitions": "Permittivities are relative and at fixed strain, stiffnesses are at fixed field, and piezoelectric constants are the proper ones. All are those of one domain, with no part from moving walls, hopping defects or a change of phase. Axis 3 is c, from a cation to the anion that it bonds along c, and the tensors are averaged about it. d33f = e33/C33 and e31f = e31 − e33·C13/C33 are a clamped film's, kt² = e33²/(e33² + ε₀·ε33·C33), and the sound speed is the longitudinal one at open circuit. The effective polar frequency is that at which one vibration with all the Born charges' strength would give the ions' part of the permittivity. The shifts are means along axis 3, for a field or a strain along it, and linearity is tested only there. Coordinations are Hoppe's effective ones.", "known_errors": ["Mean errors of r²SCAN+rVV10 against measurements at room temperature, with marks that were set beforehand: undoped wurtzites' stiffness, 5% on 15 values (mark 10%); undoped wurtzites' piezoelectric constants, 17% on 6 values (mark 20%); undoped wurtzites' static permittivity, 8% on 5 values (mark 15%); d33 in wurtzite alloys other than AlScN, 57% on 4 values (mark 30%), which misses; their gain in d33, 37% on 6 changes with doping (mark 50%); wurtzites' optical permittivity, 12% on 11 values (mark 10%) and 37% on 5 changes with doping (mark 50%), which misses.", "For GaN alone, the sizes were off by these amounts: static permittivity +0 to +1% (2 values); stiffness −2 to +5% (5 values); optical permittivity +1% (1 value).", "Most alloys' measured values are films' or resonators', and laboratories differ by up to about half, so that error may not all be the method's. Strained films, GaN's piezoelectric constants and hosts other than AlN, GaN and ZnO weren't checked against measurements.", "Against denser k-meshes, in three alloys, the semilocal permittivities, stiffnesses and e33 moved by 0.2% at most, and the shears' e by under 2%.", "In 8 polar cells VASP, along our DFT code's patterns of shifts, differed on average by 12.6% in the ions' part of ε33, 1.2% in e33 and 0.3% in C33.", "In 12 nitride alloys, the standard deviation between two or three quasi-random arrangements was 0 to 8% in e33, 1 to 12% in d33f and 0 to 5% in ε33."], "phases": {"wurtzite": {"static_permittivity_33": {"r²SCAN+rVV10": 10.73, "r²SCAN": 10.83, "PBEsol": 11.31, "LDA": 10.82, "HSE06": 10.43}, "static_permittivity_11": {"r²SCAN+rVV10": 9.71, "r²SCAN": 9.78, "PBEsol": 10.22, "LDA": 9.81, "HSE06": 9.41}, "optical_permittivity_33": {"r²SCAN+rVV10": 5.55, "r²SCAN": 5.54, "PBEsol": 6.02, "LDA": 5.82, "HSE06": 5.24}, "optical_permittivity_11": {"r²SCAN+rVV10": 5.38, "r²SCAN": 5.37, "PBEsol": 5.82, "LDA": 5.64, "HSE06": 5.09}, "e33_C_per_m2": {"r²SCAN+rVV10": 0.69, "r²SCAN": 0.62, "PBEsol": 0.68, "LDA": 0.74, "HSE06": 0.69}, "e31_C_per_m2": {"r²SCAN+rVV10": -0.4, "r²SCAN": -0.37, "PBEsol": -0.4, "LDA": -0.44, "HSE06": -0.39}, "e15_C_per_m2": {"r²SCAN+rVV10": -0.27, "r²SCAN": -0.24, "PBEsol": -0.26, "LDA": -0.29, "HSE06": -0.26}, "d33_pm_per_V": {"r²SCAN+rVV10": 2.2, "r²SCAN": 2.0, "PBEsol": 2.3, "LDA": 2.4, "HSE06": 2.2}, "d31_pm_per_V": {"r²SCAN+rVV10": -1.2, "r²SCAN": -1.1, "PBEsol": -1.3, "LDA": -1.3, "HSE06": -1.2}, "d15_pm_per_V": {"r²SCAN+rVV10": -2.6, "r²SCAN": -2.3, "PBEsol": -2.7, "LDA": -2.9, "HSE06": -2.4}, "d33f_pm_per_V": {"r²SCAN+rVV10": 1.65, "r²SCAN": 1.51, "PBEsol": 1.71, "LDA": 1.75, "HSE06": 1.66}, "e31f_C_per_m2": {"r²SCAN+rVV10": -0.57, "r²SCAN": -0.52, "PBEsol": -0.57, "LDA": -0.62, "HSE06": -0.55}, "thickness_coupling_kt2_percent": {"r²SCAN+rVV10": 1.2, "r²SCAN": 1.0, "PBEsol": 1.1, "LDA": 1.3, "HSE06": 1.2}, "C33_GPa": {"r²SCAN+rVV10": 418, "r²SCAN": 413, "PBEsol": 397, "LDA": 425, "HSE06": 416}, "C11_GPa": {"r²SCAN+rVV10": 379, "r²SCAN": 376, "PBEsol": 359, "LDA": 382, "HSE06": 382}, "C12_GPa": {"r²SCAN+rVV10": 139, "r²SCAN": 134, "PBEsol": 130, "LDA": 141, "HSE06": 136}, "C13_GPa": {"r²SCAN+rVV10": 101, "r²SCAN": 98, "PBEsol": 96, "LDA": 103, "HSE06": 100}, "C44_GPa": {"r²SCAN+rVV10": 102, "r²SCAN": 103, "PBEsol": 97, "LDA": 102, "HSE06": 106}, "sound_speed_along_c_km_per_s": {"r²SCAN+rVV10": 8.33, "r²SCAN": 8.29, "PBEsol": 8.13, "LDA": 8.31, "HSE06": 8.33}, "gap_eV": {"r²SCAN+rVV10": 2.53, "r²SCAN": 2.52, "PBEsol": 2.05, "LDA": 2.29, "HSE06": 3.4}, "lattice_constants_A": {"r²SCAN+rVV10": [3.137, 5.114], "r²SCAN": [3.144, 5.124], "PBEsol": [3.142, 5.124], "LDA": [3.113, 5.08], "HSE06": [3.144, 5.116]}, "what_explains_them_in_r²SCAN+rVV10": {"c_over_a": 1.63, "mean_u": 0.3766, "least_and_most_buckling_of_a_column_A": [0.57, 0.77], "volume_per_cation_site_A3": 21.8, "density_g_per_cm3": 6.098, "by_element": {"Ga": {"coordination": 4.0, "bond_A": 1.94, "bader_charge_e": 1.66, "born_charge_11_33_e": [2.62, 2.76], "shift_against_N_pm_per_MV_per_cm": 0.23, "shift_against_N_pm_per_percent_of_strain": 0.84}, "B": {"coordination": 4.0, "bond_A": 1.653, "bader_charge_e": 2.21, "born_charge_11_33_e": [2.39, 2.42], "shift_against_N_pm_per_MV_per_cm": 0.21, "shift_against_N_pm_per_percent_of_strain": -0.32}, "N": {"coordination": 3.8, "bond_A": 1.902, "bader_charge_e": -1.7, "born_charge_11_33_e": [-2.61, -2.74]}}, "largest_shear_stress_that_the_held_shape_leaves_GPa": 0.2, "effective_polar_frequency_11_33_per_cm": [566, 542], "ions'_part_of_the_permittivity_33": {"linear": 5.18, "between fields of ±1 MV/cm": 5.18}, "with_the_ions_clamped": {"e33_C_per_m2": -0.86, "C33_GPa": 484}, "ions'_part_of_e33_C_per_m2": {"linear": 1.56, "between strains of ±0.5%": 1.56}}}}, "changes": {"from": "GaN, stress-free", "the wurtzite phase's static permittivity along c": {"r²SCAN+rVV10": 0.19, "r²SCAN": 0.2, "PBEsol": 0.12, "LDA": 0.12, "HSE06": 0.15, "methods_agree_on_the_sign": "yes"}, "the wurtzite phase's e33, in C/m²": {"r²SCAN+rVV10": -0.1, "r²SCAN": -0.11, "PBEsol": -0.07, "LDA": -0.07, "HSE06": -0.08, "methods_agree_on_the_sign": "yes"}, "the wurtzite phase's d33 with its plane clamped, in pm/V": {"r²SCAN+rVV10": -0.31, "r²SCAN": -0.31, "PBEsol": -0.25, "LDA": -0.23, "HSE06": -0.26, "methods_agree_on_the_sign": "yes"}, "the wurtzite phase's thickness coupling kt², in %": {"r²SCAN+rVV10": -0.4, "r²SCAN": -0.4, "PBEsol": -0.4, "LDA": -0.4, "HSE06": -0.4, "methods_agree_on_the_sign": "yes"}, "the wurtzite phase's C33, in GPa": {"r²SCAN+rVV10": 14, "r²SCAN": 14, "PBEsol": 15, "LDA": 16, "HSE06": 15, "methods_agree_on_the_sign": "yes"}}, "r²SCAN+rVV10_structure_of_the_wurtzite_phase": {"cell_A": [[9.412, 0.0, 0.0], [0.0, 10.868, 0.0], [0.0, 0.0, 10.228]], "fractional_positions": {"Ga": "0.0004 0.9973 0.0003; 0.1683 0.2477 0.0009; 0.9975 0.1658 0.2498; 0.1692 0.4152 0.2506; 0.0043 0.9996 0.5007; 0.1694 0.2423 0.4998; 0.9991 0.1651 0.7515; 0.1720 0.4143 0.7503; 0.0006 0.5001 0.0006; 0.1679 0.7516 0.0003; 0.9960 0.6670 0.2508; 0.1719 0.9190 0.2565; 0.0031 0.5009 0.5012; 0.1730 0.7546 0.5007; 0.9992 0.6676 0.7508; 0.1723 0.9178 0.7432; 0.3346 0.9996 0.9983; 0.4991 0.2536 0.9928; 0.3380 0.1626 0.2548; 0.5023 0.4226 0.2485; 0.4978 0.2491 0.5055; 0.3366 0.1695 0.7437; 0.3366 0.4981 0.9926; 0.5040 0.7497 0.0056; 0.3389 0.6639 0.2495; 0.5006 0.9142 0.2559; 0.3376 0.4965 0.5063; 0.4981 0.7534 0.4927; 0.3401 0.6618 0.7507; 0.4972 0.9173 0.7430; 0.6649 0.0000 0.9996; 0.8328 0.2515 0.0014; 0.6651 0.1693 0.2499; 0.8292 0.4256 0.2514; 0.6605 0.0024 0.5009; 0.8333 0.2521 0.5003; 0.6640 0.1737 0.7509; 0.8263 0.4176 0.7503; 0.6625 0.5031 0.9990; 0.8281 0.7468 0.0060; 0.8276 0.9112 0.2512; 0.6595 0.5013 0.4988; 0.8289 0.7472 0.4938; 0.6609 0.6611 0.7484; 0.8300 0.9139 0.7498", "B": "0.3353 0.0013 0.5009; 0.5001 0.4168 0.7491; 0.6648 0.6670 0.2502", "N": "0.9986 0.9950 0.1912; 0.1694 0.2460 0.1911; 0.9985 0.1661 0.4381; 0.1705 0.4126 0.4411; 0.9989 0.9971 0.6892; 0.1654 0.2483 0.6878; 0.9992 0.1657 0.9409; 0.1664 0.4150 0.9387; 0.0018 0.5000 0.1898; 0.1682 0.7516 0.1911; 0.0039 0.6704 0.4393; 0.1910 0.9291 0.4484; 0.0007 0.4994 0.6905; 0.1709 0.7464 0.6896; 0.9988 0.6683 0.9413; 0.1686 0.9176 0.9335; 0.3372 0.9974 0.1856; 0.4998 0.2548 0.1845; 0.3365 0.1438 0.4480; 0.4977 0.4125 0.4347; 0.3359 0.0036 0.6627; 0.5000 0.2741 0.6965; 0.3341 0.1651 0.9333; 0.5017 0.4176 0.9130; 0.3340 0.4990 0.1824; 0.5226 0.7405 0.1989; 0.3334 0.6626 0.4387; 0.4776 0.9286 0.4467; 0.3566 0.4877 0.6981; 0.5010 0.7498 0.6819; 0.3360 0.6679 0.9403; 0.4993 0.9150 0.9345; 0.6646 0.0009 0.1900; 0.8315 0.2557 0.1904; 0.6653 0.1691 0.4396; 0.8318 0.4211 0.4411; 0.6649 0.0046 0.6895; 0.8340 0.2510 0.6890; 0.6669 0.1671 0.9391; 0.8311 0.4188 0.9401; 0.6644 0.5242 0.1938; 0.8093 0.7374 0.1981; 0.6628 0.6673 0.4137; 0.8314 0.9172 0.4401; 0.6425 0.4890 0.6929; 0.8283 0.7451 0.6843; 0.6653 0.6671 0.9348; 0.8321 0.9137 0.9405"}}, "run_times": ["one phase's search with PET-MAD, and its r²SCAN+rVV10 relaxations in our DFT code (96 atoms): 208 s on 4 vCPUs (AMD EPYC).", "one phase's search with PET-MAD, and its r²SCAN+rVV10 relaxations in our DFT code (96 atoms): 145 s on 8 vCPUs (AMD EPYC).", "r²SCAN+rVV10 relaxations and responses to fields and strains, for 1 phase, in our DFT code (96 atoms): 101 s on one H200.", "the phases relaxed again in r²SCAN, in our DFT code, with steps from PET-MAD (96 atoms): 93 s on 4 vCPUs (AMD EPYC).", "r²SCAN relaxations and responses to fields and strains, for 1 phase, in our DFT code (96 atoms): 71 s on one H200.", "the phases relaxed again in PBEsol, in our DFT code, with steps from PET-MAD (96 atoms): 36 s on 4 vCPUs (AMD EPYC).", "PBEsol relaxations and responses to fields and strains, for 1 phase, in our DFT code (96 atoms): 64 s on one H100.", "the phases relaxed again in LDA, in our DFT code, with steps from PET-MAD (96 atoms): 48 s on 4 vCPUs (AMD EPYC).", "LDA relaxations and responses to fields and strains, for 1 phase, in our DFT code (96 atoms): 63 s on one H200.", "HSE06 relaxations and responses to fields and strains, for 1 phase, in our DFT code (96 atoms): 174 s on one H200."]}